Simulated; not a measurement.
{"formula": "Tl2GeSe3", "space_group": "P-1", "property": "point defect", "of": {"defect": "Ge vacancy"}, "method": {"name": "r²SCAN+rVV10 supercell at one k-point, searched from several starting structures in PBEsol, corrected for its size, and set against HSE06's band edges", "program": "VASP 6.6.1, with our DFT code for the band edges and the permittivity, and pydefect 0.10.1 for the correction"}, "notes": ["Charges from +2 to −4 were calculated, in a supercell of 48 atoms whose images lie 11.2 Å apart. There, at one mean-value k-point, away from Γ, VASP relaxed 55 defect structures with PBEsol, and then, with r²SCAN+rVV10, the best at each charge that the defect held. A relaxation stops, often at its first step in the second functional, once it is predicted to gain under 4 meV more in the first or 8 meV in the second, and that gain is counted. One that runs out of steps may have up to 50 meV left. The size correction (after Kumagai and Oba) uses a static permittivity of 15 to 28 by axis.", "The remaining notes are on the crystal's structure and ground state.", "The gap in r²SCAN+rVV10 is typically 20 to 30% too narrow, by our tests."], "caution": "Some of these results are doubtful; see the notes after them.", "values": {"host_band_gap_eV": 1.6, "stable_charges": [2, 0, -2, -4], "further_charges_may_be_stable": true, "transition_levels": [{"charges": "+2/0", "above_valence_band_eV": 0.13, "below_conduction_band_eV": 1.47}, {"charges": "0/-2", "above_valence_band_eV": 0.85, "below_conduction_band_eV": 0.75}, {"charges": "-2/-4", "above_valence_band_eV": 1.12, "below_conduction_band_eV": 0.48}], "formation_energy_with_fermi_level_at_valence_band_top_eV": {"+2": 0.71, "+1": 0.86, "0": 0.97, "-1": 2.15, "-2": 2.67, "-4": 4.9}, "formation_energy_with_fermi_level_in_mid_gap_eV": 0.97, "growth_for_these_energies": {"favours_the_defect": "most", "chemical_potentials_from_elements_at_0_K_eV": {"Ge": -0.96}, "in_equilibrium_with": ["solid Tl₄GeSe₄ from the Materials Project", "solid Tl₂GeSe₄ (structure by analogy)"]}, "opposite_growth": {"chemical_potentials_from_elements_at_0_K_eV": {"Ge": -0.11}, "in_equilibrium_with": ["solid Tl₂Ge₂Se₅ from the Materials Project", "solid Tl₃GeSe₃ (structure by analogy)"], "adds_to_formation_energy_eV": 0.84}}, "structure": {"cell": {"a": 6.893, "b": 6.885, "c": 8.728, "alpha": 91.09, "beta": 110.97, "gamma": 113.61}, "sites": [["Tl", "2i", 0.1126, 0.4422, 0.3322], ["Tl", "2i", 0.2503, 0.1778, 0.8938], ["Ge", "2i", 0.4318, 0.0483, 0.3126], ["Se", "2i", 0.2245, 0.9656, 0.4932], ["Se", "2i", 0.2357, 0.7755, 0.0794], ["Se", "2i", 0.4842, 0.6025, 0.7353]], "relaxed_in": "r²SCAN+rVV10", "starting_structure": "a calculated one from the Materials Project"}, "ground_state": {"method": "r²SCAN+rVV10", "program": "our DFT code", "energy_above_hull_meV_per_atom": 0, "magnetic_order": "none"}, "notes_on_the_results": {"notes": ["Aligned by the mean electrostatic potential, HSE06's valence-band top lies 0.14 eV below r²SCAN+rVV10's, and its conduction-band bottom 0.21 eV above r²SCAN+rVV10's, whose gap is 1.25 eV with the supercell's settings. These values leave out spin–orbit coupling, which narrows the ground state's gap by 0.04 eV. Unless it is said below, a deep level stays put while those edges move, so its depth changes by that edge's shift.", "The level (+2/0) takes more than one electron at once, but there the charge +1 lies 0.02 eV higher, so near that a negative U isn't shown. The level (0/−2) takes more than one electron at once (negative U), and there the charge −1 lies 0.33 eV higher. The level (−2/−4) takes more than one electron at once (negative U), and there the charge −3 lies 0.15 eV higher with its hole self-trapped (and its self-interaction taken out).", "At a charge of −4, one Tl atom nearby moves 1.0 Å towards the site, and then has 3 Se at 2.92 to 3.27 Å, while one other Tl atom moves 0.9 Å towards the site. At a charge of −2, its 4 nearest Se (at first 2.31 to 2.42 Å away) move by up to 0.4 Å outwards and 0.7 Å inwards, and two Se have formed a bond of 2.41 Å. At a charge of 0, one Se atom nearby moves 2.1 Å, into the empty site, and then has 2 Se at 2.33 to 2.39 Å. At a charge of +2, one Se atom nearby moves 2.3 Å, into the empty site, and then has 3 Se at 2.31 to 2.52 Å.", "The following capture's numbers are only for information, and aren't settled, since one of its two states is never stable. At a charge of −3 the defect can capture an electron from the conduction-band bottom, which frees 0.63 eV. The atoms then move, by 9.4 amu^½ Å in mass-weighted distance, and give 0.42 eV to phonons, so the emission peaks at 0.20 eV. Of that relaxation, 0.12 eV is the correction for the cell's size, mostly for the ions' polarisation beyond it. The motion and its forces are only those within the cell. By the forces that set off that motion, the phonons' mean energy is 11 meV, and so the Huang–Rhys factor is 38. That makes the band 0.16 eV wide at half its height in the cold, and 0.35 eV at 300 K. The two states' parabolas cross 0.02 eV up, which is the classical barrier to capture without light. Any error in HSE06's gap passes into these energies. This capture is at the level (−3/−4), 0.97 eV above the valence-band top and 0.63 eV below the conduction-band bottom. That isn't among the levels above, since the state at a charge of −3 misses being stable by 0.15 eV where it comes nearest. In that state the hole traps itself. It is shared by two Se, which close from 3.99 to 3.44 Å and hold 36% and 16% of its orbital.", "At a charge of +2 at least one starting structure didn't settle, or rearranged the whole cell, and is left out. At a charge of −2 or above, the vacancy's holes can bond the anions around it in many ways. So further starting structures brought those anions together, or moved one towards the empty site. The most promising new structures, if any, were also relaxed in r²SCAN+rVV10, and count where it finds them clearly lower. A still lower one isn't ruled out. That near the valence-band top, and at so high a charge, (+2/0) may not lie in the gap at all, given the error of the correction for the cell's size.", "With the Fermi level at the valence-band top, the formation energy is 3.93 eV at a charge of −3. By these runs that charge is never stable.", "With the Fermi level less than 0.37 eV below the conduction-band bottom its energy is below zero, so it would form until it had pushed the Fermi level back.", "The size correction reaches 1.7 eV, so the energy at a charge of −4 is less sure. The level (+2/0) lies inside r²SCAN's own valence band, and would leave the gap if it moved with that edge to HSE06's. At a charge of +2 it has in effect become Se on Ge's site beside a vacancy of Se. No barrier to that change was calculated, so a plain vacancy may persist, with other levels. Only the nearest neighbours are listed, so longer bonds may be left out."], "on_the_method": {"known_error": "This sort of defect wasn't checked systematically, but donors' levels deeper than 0.1 eV were 0.4 eV from measured ones on average, and anion vacancies' 0.6 eV; formation energies were 0.5 eV off for Schottky and Frenkel pairs, nearly all in halides, and a like calculation of neutral oxygen vacancies was 0.8 eV off."}}, "run_times": {"this_property": ["Our DFT code, r²SCAN single point (12 atoms, 36 k-points): 15 s on 4 vCPUs (AMD EPYC).", "Our DFT code, r²SCAN single point (12 atoms, 120 k-points): 12 s on 16 vCPUs (AMD EPYC).", "Our DFT code, r²SCAN single point with band energies, 3 runs (12 atoms, 36 k-points): from 11 s (bands at 75 k-points) to 15 s (bands at 106 k-points) on 16 vCPUs (AMD EPYC), summing to 39 s.", "Our DFT code, HSE06 single point with band energies (12 atoms, 48 k-points, bands at 5 k-points): 2.6 min on 32 vCPUs (Intel Xeon).", "Our DFT code, r²SCAN single point with band energies (12 atoms, 60 k-points, bands at 4 k-points): 34 s on 4 vCPUs (Intel Xeon).", "Our DFT code, r²SCAN DFPT Γ-point phonons, permittivity and Born charges with their ground state (12 atoms, 80 k-points, 180-point k-mesh for the density and further k-points of its own for the field's response): 2.4 min on 16 vCPUs (AMD EPYC).", "Our DFT code, r²SCAN DFPT Γ-point phonons with their ground state (12 atoms, 280 k-points): 3.2 min on 16 vCPUs (AMD EPYC).", "pydefect, finite-size charge corrections, 56 runs: 2 to 5 s each on 4 vCPUs, summing to 2.3 min.", "Its runs, timed or not, include those on the perfect crystal, and any on an element, but not those behind its hull of competing phases."]}}